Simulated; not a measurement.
{"material": "amorphous In₇₂Ge₂₈ oxide", "family": "amorphous oxide semiconductors", "design": {"base": "In", "second": "Ge", "second_percent": 28, "third": null, "third_percent": 0, "fourth": null, "fourth_percent": 0}, "nominal_atomic_percent": {"Ge": 10.61, "In": 27.27, "O": 62.12}, "method": "One cell of this glass, which learned potentials quenched from the melt and DFT then relaxed. One cell's values scatter about the glass's. Springs kept the hot anions from pairing. So fast a quench leaves more disorder than a real glass has, and the composition may really crystallise or unmix. VASP then calculated the cells in r²SCAN+rVV10 at one k-point, without spin. A cell counts as relaxed if no force is over 0.15 eV/Å. A learned potential proposes how the ions follow a strain or a field, and directions in which it slides are pinned. That can leave one cell's modulus a fifth too high. The moduli are Voigt's averages, an upper bound. Neighbours are counted within 1.32 times the cation's usual distance to its three nearest anions, and their means are over the cations. The mean bond length averages each kind of bond's median. The formation energy is from the elements' crystals and molecules, whose runs had their own cutoff and k-meshes, with no correction. The electrons' responses are plain r²SCAN's. ε∞ is from our DFT code, by perturbation theory on a 3×3×3 mesh, with the cells as VASP had relaxed them. The ions' part of κ is VASP's, with Born charges from a finite field at one k-point. The spectrum is VASP's, of independent electrons on a 3×3×3 mesh, with the empty bands raised by HSE06's shift. Tauc's line is fitted where α is 30,000 to 200,000 per cm, and no gap is given where it ends well below the cells' lowest transitions. The index is at 633 nm, from our DFT code's ε∞, with that spectrum's dispersion.", "check_against_measurements": {"summary": "Against measurements on dense films and bulk glasses of oxides and oxynitrides, this method's mean error, and its root-mean-square error in a change, were: density 1% low and 5% (45 cases); Young's modulus 18% low and 21% (29 cases); index 1% high and 3% (34 cases); dielectric constant κ 3% low and 37% (76 cases); Tauc gap 13% low and 23% (31 cases, and 1 with no value). Over amorphous materials of all sorts, they were 1% high and 2% for 50 bond lengths, and 1% high and 13% for 53 coordination numbers. No formation energy or thermal conductivity was compared. Those cases had ε∞ from VASP's finite field at one k-point, so the index and κ with our DFT code's ε∞ haven't been compared with measurements.", "properties": {"density": {"bar": "met", "least_change_taken_as_resolved": "12%"}, "Young's modulus": {"bar": "missed, with an error in a change of 21% (23% among films), against a bar of 11% and 64% for predicting no change", "least_change_taken_as_resolved": "26%"}, "refractive index": {"bar": "missed, with an error in a change of 4.1% among films, against a bar of 3.5% and 19% for predicting no change", "least_change_taken_as_resolved": "7%"}, "dielectric constant κ": {"bar": "missed, with an error in a change of 37% (45% among films), against a bar of 15% and 90% for predicting no change", "least_change_taken_as_resolved": "57%"}, "mean bond length": {"bar": "missed, with an error in a change of 2.7% among films, against a bar of 2% and 22% for predicting no change", "least_change_taken_as_resolved": "4%"}, "mean coordination number": {"bar": "missed, with an error in a change of 13% (15% among films), against a bar of 10% and 69% for predicting no change", "least_change_taken_as_resolved": "17%"}}}, "atoms_in_the_cell": {"Ge": 11, "In": 28, "O": 64}, "density_g_per_cm3": 6.237, "youngs_modulus_gpa": 101.97, "mean_coordination": 5.308, "mean_bond_length_angstrom": 2.068, "formation_energy_ev_per_atom": -1.783, "static_dielectric_constant": 13.536, "refractive_index": 2.086, "bulk_modulus_gpa": 99.059, "shear_modulus_gpa": 38.38, "electronic_dielectric_constant": 4.123, "hse06_gap_between_levels_at_gamma_ev": 2.053, "failures": [], "structure_from_the_learned_potential": {"cubic_cell_side_angstrom": 11.029, "positions_angstrom": {"Ge": [[6.178, 8.555, 8.397], [6.047, 7.044, 11.003], [7.403, 10.76, 3.241], [3.634, 8.593, 6.783], [2.4, 9.07, 3.945], [10.263, 2.786, 7.661], [7.461, 5.401, 5.513], [4.806, 3.359, 5.045], [1.992, 1.808, 8.198], [1.922, 5.795, 9.522], [0.159, 1.97, 2.083]], "In": [[2.273, 5.912, 6.054], [7.763, 4.928, 9.025], [11.004, 0.141, 10.345], [10.379, 0.467, 4.711], [10.723, 3.623, 4.62], [10.454, 9.379, 2.137], [8.091, 5.926, 2.572], [2.564, 0.822, 5.112], [2.491, 3.793, 2.794], [4.908, 5.184, 7.91], [10.398, 4.549, 0.377], [8.485, 0.016, 8.024], [9.129, 8.409, 9.905], [5.78, 8.071, 3.382], [5.519, 4.088, 1.197], [0.107, 6.539, 3.418], [2.942, 3.124, 10.605], [5.722, 10.903, 5.867], [2.558, 0.122, 1.482], [10.22, 6.27, 7.318], [3.159, 9.118, 10.128], [2.984, 6.799, 1.516], [5.611, 1.753, 9.083], [0.615, 9.675, 7.109], [6.105, 10.264, 0.183], [8.905, 8.601, 5.32], [8.192, 2.066, 0.389], [7.704, 2.704, 3.672]], "O": [[7.035, 0.903, 4.542], [5.876, 6.976, 9.091], [1.058, 10.201, 4.964], [5.471, 8.69, 6.791], [3.744, 8.091, 3.085], [10.053, 2.197, 6.005], [1.521, 0.64, 7.009], [9.448, 7.759, 3.42], [2.5, 8.003, 5.412], [9.474, 10.441, 6.249], [4.896, 2.473, 0.017], [8.741, 4.55, 4.341], [6.185, 3.634, 8.587], [10.37, 9.877, 8.819], [9.388, 4.291, 7.618], [1.139, 4.463, 10.421], [1.155, 8.379, 2.808], [1.553, 2.521, 4.286], [6.357, 9.79, 2.204], [2.507, 9.137, 8.086], [4.426, 1.716, 5.514], [3.861, 4.481, 6.018], [2.015, 2.162, 1.44], [9.756, 1.521, 8.755], [0.383, 5.452, 5.302], [6.668, 6.296, 4.206], [6.914, 9.391, 4.635], [7.465, 1.155, 2.08], [1.607, 1.432, 9.862], [6.783, 5.628, 7.109], [9.939, 6.107, 1.598], [3.639, 2.268, 8.444], [3.706, 6.842, 7.266], [6.486, 5.345, 10.795], [4.091, 10.685, 0.264], [6.536, 3.69, 5.224], [1.468, 9.923, 0.177], [8.703, 6.625, 5.927], [4.524, 3.504, 3.312], [10.298, 1.783, 0.559], [3.114, 10.633, 3.398], [3.416, 4.899, 9.338], [1.941, 7.16, 10.631], [7.866, 8.99, 8.187], [7.445, 3.883, 1.963], [2.038, 5.808, 3.157], [6.584, 0.674, 7.53], [0.215, 3.784, 2.275], [4.428, 7.742, 0.268], [7.228, 0.699, 10.171], [3.775, 10.157, 5.828], [5.187, 9.691, 9.279], [7.189, 8.415, 10.831], [6.333, 6.798, 1.79], [8.808, 3.749, 10.434], [10.767, 8.024, 6.335], [9.829, 2.05, 3.417], [9.608, 9.803, 0.356], [3.519, 4.733, 1.112], [0.509, 0.271, 2.51], [1.182, 6.09, 7.968], [9.334, 6.468, 9.287], [9.111, 10.319, 3.469], [0.96, 3.194, 7.762]]}}, "structure_relaxed_by_dft": {"cubic_cell_side_angstrom": 11.028, "positions_angstrom": {"Ge": [[6.176, 8.554, 8.393], [6.04, 7.04, 11.002], [7.402, 10.755, 3.235], [3.631, 8.581, 6.776], [2.4, 9.084, 3.956], [10.266, 2.785, 7.659], [7.465, 5.395, 5.524], [4.815, 3.349, 5.04], [1.997, 1.808, 8.199], [1.919, 5.798, 9.529], [0.154, 1.977, 2.074]], "In": [[2.277, 5.906, 6.048], [7.764, 4.914, 9.02], [11.002, 0.135, 10.345], [10.376, 0.464, 4.711], [10.726, 3.628, 4.616], [10.452, 9.381, 2.135], [8.091, 5.935, 2.583], [2.562, 0.826, 5.106], [2.491, 3.804, 2.792], [4.904, 5.163, 7.916], [10.384, 4.583, 0.37], [8.482, 0.01, 8.026], [9.135, 8.402, 9.907], [5.779, 8.064, 3.396], [5.522, 4.096, 1.204], [0.106, 6.559, 3.441], [2.942, 3.133, 10.611], [5.72, 10.902, 5.856], [2.56, 0.134, 1.475], [10.23, 6.268, 7.319], [3.16, 9.127, 10.125], [2.981, 6.815, 1.527], [5.608, 1.73, 9.087], [0.615, 9.673, 7.11], [6.107, 10.261, 0.193], [8.893, 8.594, 5.344], [8.192, 2.065, 0.37], [7.712, 2.702, 3.66]], "O": [[7.028, 0.913, 4.528], [5.843, 6.98, 9.096], [1.057, 10.201, 4.955], [5.472, 8.693, 6.782], [3.744, 8.091, 3.104], [10.06, 2.194, 6.0], [1.531, 0.631, 7.011], [9.436, 7.764, 3.437], [2.478, 7.994, 5.417], [9.464, 10.445, 6.249], [4.902, 2.479, 0.019], [8.748, 4.552, 4.341], [6.186, 3.611, 8.592], [10.367, 9.871, 8.818], [9.383, 4.291, 7.605], [1.133, 4.464, 10.425], [1.159, 8.384, 2.805], [1.56, 2.533, 4.291], [6.354, 9.771, 2.204], [2.512, 9.135, 8.086], [4.429, 1.703, 5.514], [3.861, 4.464, 6.02], [2.016, 2.174, 1.438], [9.759, 1.518, 8.756], [0.377, 5.454, 5.313], [6.663, 6.299, 4.223], [6.919, 9.394, 4.64], [7.463, 1.144, 2.055], [1.597, 1.438, 9.864], [6.777, 5.622, 7.124], [9.943, 6.135, 1.604], [3.647, 2.27, 8.445], [3.717, 6.828, 7.253], [6.492, 5.337, 10.788], [4.097, 10.701, 0.258], [6.545, 3.684, 5.223], [1.471, 9.924, 0.173], [8.703, 6.621, 5.946], [4.531, 3.501, 3.305], [10.291, 1.773, 0.554], [3.119, 10.651, 3.389], [3.421, 4.905, 9.354], [1.935, 7.172, 10.638], [7.871, 8.976, 8.181], [7.453, 3.893, 1.964], [2.034, 5.812, 3.173], [6.581, 0.668, 7.52], [0.21, 3.8, 2.272], [4.424, 7.757, 0.276], [7.242, 0.678, 10.155], [3.768, 10.141, 5.802], [5.191, 9.707, 9.274], [7.192, 8.41, 10.827], [6.319, 6.783, 1.796], [8.817, 3.745, 10.42], [10.765, 8.025, 6.338], [9.828, 2.051, 3.412], [9.603, 9.803, 0.354], [3.521, 4.752, 1.121], [0.513, 0.272, 2.499], [1.189, 6.085, 7.966], [9.349, 6.453, 9.304], [9.116, 10.329, 3.457], [0.968, 3.199, 7.752]]}}, "run_times": ["r²SCAN response to a field in our DFT code, 4 runs (103 atoms): 28 to 37 s each on one H100."]}